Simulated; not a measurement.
{"formula": "NbPd2Pt3", "space_group": "P2_1/m", "property": "relaxed structure and formation energy", "method": {"name": "r²SCAN", "program": "our DFT code", "known_error": "On alloys and other crystals with few anions or none in our tests, it missed measured formation enthalpies by 0.05 eV per atom and volumes by 1.5% on average. Its competing phases and elements may have used any of our builds. Put on one zero, their energies agreed within 0.13 meV per atom in nine of ten, but about one magnetic run in fifty ended in another state."}, "notes": ["A learned potential took the relaxation's first steps, and DFT finished it. No distortion of lower symmetry was looked for, except any that an order of spins or orbitals brings, so the crystal may be unstable against one.", "The values with spin–orbit coupling rest on a further run, with no atom moved. All the others leave it out. In our tests on six compounds, our DFT code and VASP differed by 0.01 eV per atom on average in the coupling's effect on the formation energy.", "The hull is built from a list of measured and predicted phases of these elements, in the same method. Most of those were relaxed by a learned potential and then loosely by DFT, which in a few left the potential's cell as it was.", "In our tests the cohesive energies of 22 transition metals missed by 0.4 eV per atom on average, and a compound carries its elements' errors in proportion.", "The states at the Fermi level are averaged over about 0.1 eV.", "A label such as Pd1 counts that element's sites, in the structure's order.", "The formation energy is relative to bcc Nb, fcc Pd (ferromagnetic in r²SCAN, unlike the real metal; the moments lower that metal by about 10 meV per Pd atom) and fcc Pt.", "Our list of phases has no other structure of this formula, so none was compared."], "structure": {"cell": {"a": 5.614, "b": 3.913, "c": 8.387, "beta": 90.32}, "sites": [["Nb", "2e", 0.1304, 0.25, 0.2535], ["Pd", "2e", 0.1241, 0.25, 0.9187], ["Pd", "2e", 0.6257, 0.25, 0.5872], ["Pt", "2e", 0.1205, 0.25, 0.5858], ["Pt", "2e", 0.6319, 0.25, 0.9083], ["Pt", "2e", 0.6323, 0.25, 0.2475]], "relaxed_in": "r²SCAN", "before_relaxation": {"source": "a calculated one from the Alexandria database", "space_group": "P2_1/m", "cell": {"a": 5.64, "b": 3.956, "c": 8.463, "beta": 90.36}, "sites": [["Nb", "2e", 0.1301, 0.25, 0.2536], ["Pd", "2e", 0.1247, 0.25, 0.9187], ["Pd", "2e", 0.6244, 0.25, 0.5877], ["Pt", "2e", 0.1198, 0.25, 0.5857], ["Pt", "2e", 0.6309, 0.25, 0.9089], ["Pt", "2e", 0.6319, 0.25, 0.2475]]}}, "values": {"formation_energy_eV_per_atom": -0.493, "energy_above_hull_meV_per_atom": 14, "cohesive_energy_eV_per_atom": 5.77, "band_gap_eV": 0.0, "states_at_fermi_level_per_eV_per_atom": 0.54, "unenhanced_sommerfeld_coefficient_mJ_per_K2_per_mol_of_atoms": 1.28, "density_g_per_cm3": 16.06, "volume_Å3_per_atom": 15.36, "magnetic_order": "none", "formation_energy_with_spin_orbit_eV_per_atom": -0.478, "band_gap_with_spin_orbit_eV": 0.0, "states_at_fermi_level_with_spin_orbit_per_eV_per_atom": 0.56, "dimensions_of_bonding": 3, "is_polar": false, "nearest_neighbours_Å": {"Pd–Pt": 2.69, "Nb–Pd": 2.73, "Nb–Pt": 2.73}, "neighbours": {"Nb": "5 Pd (2 at 2.73, 1 at 2.81 and 2 at 2.82 Å) and 7 Pt at 2.73 to 2.82 Å [cuboctahedron]", "Pd1": "7 Pt at 2.76 to 2.85 Å, 2 Pd at 2.77 Å and 3 Nb (1 at 2.81 and 2 at 2.82 Å) [cuboctahedron]", "Pd2": "8 Pt at 2.69 to 2.85 Å, 2 Nb at 2.73 Å and 2 Pd at 2.82 Å [cuboctahedron]", "Pt1": "3 Nb (2 at 2.77 and 1 at 2.79 Å), 4 Pt (2 at 2.77 and 2 at 2.78 Å) and 5 Pd at 2.78 to 2.84 Å [cuboctahedron]", "Pt2": "5 Pd at 2.69 to 2.85 Å, 2 Nb at 2.73 Å and 5 Pt (2 at 2.78, 1 at 2.84 and 2 at 2.90 Å) [cuboctahedron]", "Pt3": "5 Pd (2 at 2.77, 2 at 2.81 and 1 at 2.85 Å), 5 Pt (2 at 2.77, 2 at 2.78 and 1 at 2.84 Å) and 2 Nb at 2.80 and 2.82 Å [cuboctahedron]"}, "shortest_distances_of_other_pairs_Å": {"Nb–Nb": 3.91}, "lowest_mixture_of_other_formulas": [{"formula": "Nb2Pd5Pt5", "space_group": "C2/m", "share_of_atoms": 0.444, "formation_energy_eV_per_atom": -0.496, "structure_is_from": "Alexandria"}, {"formula": "NbPd4Pt4", "space_group": "I4/mmm", "share_of_atoms": 0.333, "formation_energy_eV_per_atom": -0.375, "structure_is_from": "Alexandria"}, {"formula": "NbPt3", "space_group": "Pmmn", "share_of_atoms": 0.222, "formation_energy_eV_per_atom": -0.724, "structure_is_from": "the Materials Project"}], "energy_above_that_mixture_meV_per_atom": 14}, "notes_on_the_results": {"notes": ["No lower state came from starting with parallel or opposed spins."]}, "run_times": {"relaxation_and_ground_state": ["The learned potential PET-MAD, first guess at the structure, which DFT may not use (12 atoms): 17 s on 4 vCPUs (AMD EPYC).", "Our DFT code, r²SCAN single point, 2 runs (12 atoms): 11 s (48 k-points, spin-polarised) and 18 s (180 k-points, light settings) on 4 vCPUs (AMD EPYC).", "Our DFT code, r²SCAN single point, 10 runs (12 atoms): from 8 s to 17 s (both of those: 180 k-points, spin-polarised, light settings) on 16 vCPUs (AMD EPYC), summing to 2.0 min.", "Our DFT code, r²SCAN relaxation, 2 runs (12 atoms): 16 s (210 k-points, 5 steps) and 26 s (500 k-points, 4 steps) on 16 vCPUs (AMD EPYC).", "Our DFT code, r²SCAN single point with band energies (12 atoms, 252 k-points, bands at 324 k-points): 17 s on 16 vCPUs (AMD EPYC).", "Our DFT code, r²SCAN single point with density of states (12 atoms, 96 k-points, 768-point k-mesh for the density of states): 15 s on 16 vCPUs (AMD EPYC).", "Our DFT code, r²SCAN+SOC single point with density of states (12 atoms, 96 k-points, 768-point k-mesh for the density of states): 48 s on 16 vCPUs (AMD EPYC).", "Together these used 68 vCPU-minutes."]}}